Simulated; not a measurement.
{"formula": "Mg2GaNbN4", "space_group": "Pmn2_1", "property": "effective masses", "method": {"name": "r²SCAN without spin–orbit coupling or phonons, as the bare bands' conductivity masses, averaged over each edge's carriers at 300 K", "program": "The DFT code and BoltzTraP2 26.3.1", "known_error": "In our tests against HSE06 with spin–orbit coupling, r²SCAN's mean masses were 8% off for the electrons of 12 semiconductors and 13% off for the holes of nine, which were mostly too light."}, "notes": ["A carrier's mass is the harmonic mean over directions.", "The distance to the next band is the least at one k-point, among the states within 0.1 eV of the edge.", "Coordinates of k are in the reciprocal axes of the conventional cell.", "The remaining notes are on the crystal's structure and ground state.", "The gap in r²SCAN is typically 20 to 30% too narrow, by our tests."], "structure": {"cell": {"a": 6.632, "b": 5.84, "c": 5.222}, "sites": [["Mg", "4b", 0.2498, 0.1668, 0], ["Ga", "2a", 0, 0.333, 0.4939], ["Nb", "2a", 0, 0.6601, 0.9944], ["N", "2a", 0, 0.3489, 0.1196], ["N", "2a", 0, 0.6484, 0.6242], ["N", "4b", 0.249, 0.8201, 0.0956]], "relaxed_in": "r²SCAN", "starting_structure": "a calculated one from the Alexandria database"}, "values": {"electron_mass_mₑ": 1.2, "electron_masses_by_direction_mₑ": {"along a": 0.76, "along c": 1.4, "along b": 2.3}, "electron_density_of_states_mass_mₑ": 1.9, "effective_density_of_conduction_states_at_300_K_per_cm3": 6.8e+19, "conduction_bottom_at": "near k = (0, 0.33, 0)", "distance_to_the_next_conduction_band_eV": 0.42, "hole_mass_mₑ": 2.2, "hole_masses_by_direction_mₑ": {"along c": 2.0, "along a": 2.1, "along b": 2.7}, "hole_density_of_states_mass_mₑ": 3.3, "effective_density_of_valence_states_at_300_K_per_cm3": 1.5e+20, "valence_top_at": "near k = (0, 0, 0.4)", "distance_to_the_next_valence_band_eV": 0.0}, "ground_state": {"method": "r²SCAN", "program": "dft", "energy_above_hull_meV_per_atom": 60, "magnetic_order": "none"}, "run_times": {"this_property": ["r²SCAN single point with band energies, 2 runs (16 atoms, 48 k-points): 10 s (bands at 2 k-points) and 20 s (bands at 60 k-points) on 4 vCPUs (AMD EPYC).", "r²SCAN single point with band energies, 5 runs (16 atoms, 48 k-points): from 10 s (bands at 83 k-points) to 18 s (bands at 320 k-points) on 16 vCPUs (AMD EPYC), summing to 78 s.", "BoltzTraP2, band interpolation and Boltzmann transport (16 atoms, 8 bands, 644 irreducible k-points): 23 s on 4 vCPUs (AMD EPYC).", "Together these used 24 vCPU-minutes."]}}